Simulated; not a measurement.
{"formula": "Sc2Ir3Al9", "space_group": "Cmcm", "property": "Mössbauer parameters", "of": {"nucleus": "193Ir"}, "method": {"name": "r²SCAN", "program": "dft", "known_error": "These runs use's own PAW data, which differ from the ground state's."}, "notes": ["Spin–orbit coupling is left out, which can move the gradients at and beside Ir. In our tests it moved some heavy elements' by next to nothing, and Bi's in Bi₂Se₃ by over half."], "caution": "Some of these results are doubtful; see the notes after them.", "structure": {"cell": {"a": 12.848, "b": 7.461, "c": 9.272}, "sites": [["Sc", "8g", 0.1616, 0.1665, 0.25], ["Ir", "4a", 0, 0, 0], ["Ir", "8e", 0.3277, 0, 0], ["Al", "4c", 0, 0.8745, 0.25], ["Al", "8f", 0, 0.3316, 0.0567], ["Al", "8g", 0.1063, 0.554, 0.25], ["Al", "16h", 0.168, 0.1669, 0.5758]], "relaxed_in": "r²SCAN", "starting_structure": "a guess, made by putting other elements into another crystal's structure, and relaxing or resizing it with learned potentials"}, "values": {"sites": {"Ir1": {"isomer_shift_mm_per_s": 0.54, "quadrupole_splitting_mm_per_s": -1.38, "Vzz_1e21_V_per_m2": -8.66, "asymmetry": 0.43, "Vzz_axis": "at 49° to its shortest bond (to Al)"}, "Ir2": {"isomer_shift_mm_per_s": 0.6, "quadrupole_splitting_mm_per_s": 0.78, "Vzz_1e21_V_per_m2": 4.8, "asymmetry": 0.58, "Vzz_axis": "at 56° to its shortest bond (to Al)"}}, "mean_isomer_shift_mm_per_s": 0.58}, "ground_state": {"method": "r²SCAN", "program": "dft", "energy_above_hull_meV_per_atom": 0, "magnetic_order": "none"}, "notes_on_the_results": {"notes": ["The parameters are for atoms at rest. Velocities are for the γ ray of 73 keV. The splitting has the sign of eQVzz, for the ground level's tabulated quadrupole moment Q of +751 mb (Stone, IAEA, INDC(NDS)-0833, 2021). A site's number counts its element's sites in the structure's order.", "At Ir1, a coarser mesh of k-points changes the quadrupole splitting by 0.08 mm/s.", "At Ir2, a coarser mesh of k-points changes the quadrupole splitting by 0.09 mm/s.", "By Löwdin's projections in the DFT code, Ir1's d orbitals hold 8.21 electrons, and dxy + dx²−y² − (dxz + dyz)/2 − dz² is 0.00, with z along the axis of Vzz; Ir2's d orbitals hold 8.22 electrons, and dxy + dx²−y² − (dxz + dyz)/2 − dz² is −0.01, with z along the axis of Vzz. These counts move charge from anions to cations, so they compare only between sites with like neighbours, and to about 0.03 electron. A positive imbalance makes Vzz more positive, but uneven p orbitals, which aren't counted, often outweigh it.", "The isomer shift is against Ir metal, from the density at the nucleus by a straight line that is fitted to the measured shifts of 7 sites. So few sites make the known error itself unsure, and five of them are complex ions, which we calculated in salts of our own choice."]}, "run_times": {"this_property": ["r²SCAN single point with electric field gradients (28 atoms, 240 k-points): 2.4 min on 4 vCPUs (Intel Xeon).", "r²SCAN single point with electric field gradients on a coarser k-mesh as a check (28 atoms, 144 k-points): 31 s on 4 vCPUs (Intel Xeon).", "r²SCAN single point (28 atoms, 192 k-points): 23 s on 16 vCPUs (AMD EPYC).", "Together these used 18 vCPU-minutes."]}}